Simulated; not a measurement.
{"series": "Ti(cyclo[CCHCHCHCHCH])*, on the clean faces of conductors", "what_changes": "the face", "about": "These values are gathered from the members' own records, and the series may have further members that aren't given here. A pair of members is compared in the methods that have both. The methods disagree on it if two put it in opposite orders, each by more than any stated margin, and it's otherwise too close to tell if one is within that margin. Signs are counted likewise. A percentage is null where the mean size is within the margin. Agreement between methods doesn't show that they're right.", "quantities": [{"quantity": "the energy of Ti(solid) + 6 CH4(g) → Ti(cyclo[CCHCHCHCHCH])* + 9.5 H2(g), in eV", "methods_and_checks": ["Plane-wave PAW DFT. rev-vdW-DF2 made the structures and vibrations, from starts that learned potentials proposed, and r²SCAN+rVV10, optB88-vdW and RPBE are single points on those structures. optB88-vdW is close kin to rev-vdW-DF2, so their agreement shows little, and RPBE has no dispersion, so it binds large fragments too weakly. A star marks what is adsorbed. Each fragment is alone in its cell on a clean face, where a film that grows is crowded and rough. Energies are electronic, with no zero-point energy unless they say so. Against 9 binding energies of H, O and small molecules on Ru, Rh and Ir, derived from measurements, the mean absolute error was 0.33 eV (29% of the mean size) in rev-vdW-DF2, 0.49 (43%) in r²SCAN+rVV10, 0.33 (29%) in optB88-vdW and 0.29 (25%) in RPBE. In rev-vdW-DF2, all of them were too strong. RPBE's error is mostly that of NH₃ and two alkanes, which it binds too weakly or not at all. In rev-vdW-DF2, 7 differences between them of over 0.2 eV (0.61 on average) were 25% off, and 100% had the right sign. So rev-vdW-DF2 missed our pass mark (0.2 eV and 25%, with differences under 50% off and 85% right in sign). Trends between faces are barely tested. No measured case had a halogen, a precursor or a large ligand, or was on Mo or a compound. In all 26 whole reactions that were checked against tabulated enthalpies (of metal halides, carbonyls and RuO₄), all four methods put the way from the gaseous precursor to the film too far uphill, by a mean 1.6 to 1.9 eV a molecule (47% to 57% of the mean size). Their spread doesn't show this error, and how it's shared among the steps is unknown."], "members": [{"member": "Al₃Ti(110)", "note": "It has a moment in r²SCAN+rVV10 that differs from rev-vdW-DF2's by over 2 μB, so that energy may include the slab's own magnetism.", "rev-vdW-DF2": 5.69, "r²SCAN+rVV10": 6.36, "optB88-vdW": 5.62, "RPBE": 7.19}, {"member": "C49-TiSi₂(021)", "rev-vdW-DF2": 4.51, "r²SCAN+rVV10": 5.21, "optB88-vdW": 4.51, "RPBE": 6.2}, {"member": "C54-TiSi₂(111)", "rev-vdW-DF2": 4.92, "r²SCAN+rVV10": 5.75, "optB88-vdW": 4.87, "RPBE": 6.55}, {"member": "C54-TiSi₂(131)", "rev-vdW-DF2": 4.78, "r²SCAN+rVV10": 5.54, "optB88-vdW": 4.84, "RPBE": 6.74}, {"member": "TiN(100)", "rev-vdW-DF2": 6.97, "r²SCAN+rVV10": 7.73, "optB88-vdW": 6.8, "RPBE": 8.72}, {"member": "TiSi(210)", "rev-vdW-DF2": 5.27, "r²SCAN+rVV10": 6.1, "optB88-vdW": 5.34, "RPBE": 7.21}, {"member": "Ti₅Si₃(0001)", "note": "It has no spin in r²SCAN+rVV10, which would make the slab a stronger magnet. Its energy includes rev-vdW-DF2's change with spin less the clean slab's, of -0.06 eV. It had the program's warning on its electronic state: unconfirmed state.", "rev-vdW-DF2": 4.59, "r²SCAN+rVV10": 5.47, "optB88-vdW": 4.75, "RPBE": 6.92}, {"member": "γ-TiAl(110)", "rev-vdW-DF2": 5.45, "r²SCAN+rVV10": 6.24, "optB88-vdW": 5.38, "RPBE": 6.95}], "agreement": {"margin": 0.05, "all methods but RPBE": {"on_each_member's_sign": {"agree": 8, "disagree": 0}, "on_each_pair's_order": {"agree": 26, "disagree": 0, "too_close_to_tell": 2}}, "all methods": {"on_each_member's_sign": {"agree": 8, "disagree": 0}, "on_each_pair's_order": {"agree": 22, "disagree": 4, "too_close_to_tell": 2}}, "r²SCAN+rVV10 against rev-vdW-DF2": {"on_each_member's_sign": {"agree": 8, "disagree": 0}, "on_each_pair's_order": {"agree": 28, "disagree": 0}, "mean_difference": 0.778, "mean_absolute_difference_as_percent_of_the_mean_size": 14.7, "mean_absolute_difference_in_changes_between_members_as_percent_of_their_mean_size": 9.4}, "optB88-vdW against rev-vdW-DF2": {"on_each_member's_sign": {"agree": 8, "disagree": 0}, "on_each_pair's_order": {"agree": 26, "disagree": 0, "too_close_to_tell": 2}, "mean_difference": -0.00875, "mean_absolute_difference_as_percent_of_the_mean_size": 1.5, "mean_absolute_difference_in_changes_between_members_as_percent_of_their_mean_size": 13.8}, "RPBE against rev-vdW-DF2": {"on_each_member's_sign": {"agree": 8, "disagree": 0}, "on_each_pair's_order": {"agree": 22, "disagree": 4, "too_close_to_tell": 2}, "mean_difference": 1.79, "mean_absolute_difference_as_percent_of_the_mean_size": 33.9, "mean_absolute_difference_in_changes_between_members_as_percent_of_their_mean_size": 36.3}}}]}